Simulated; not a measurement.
{"material": "amorphous SiO₂/largely crystalline HfO₂ with an oxide layer of 75% Al and 25% Sn", "family": "dipole layers between amorphous silica and largely crystalline hafnia", "design": {"dopant": "Sn", "codopant": "Al", "share": 75}, "added_cations_1e14_per_cm2": {"Al": 5.44, "Sn": 1.81}, "method": "Learned potentials made this structure. NEP89 quenched the two films, and PET-MAD relaxed them, and then, with every mass set to 25 u, melted the middle of the stack at 5000 K, held it at 3200 K for 4.5 ps, cooled it to 1400 K in 9 ps and then to 100 K, and relaxed it. r²SCAN at 500 eV (PAW, Γ point, dipole correction) then relaxed it for up to 12 steps, towards 0.12 eV/Å. Atoms tagged 0 stayed where the potentials put them, and those tagged 2 moved as one body. The undoped stacks' and crystalline oxides' values were calculated beforehand in the DFT code, with the same PAW files. A threshold shift is the vacuum step of a blank, which is the same stack with a layer of HfO₂, less this stack's.", "check_against_measurements": "This method missed its check: for six elements, differences between mean shifts were 0.32 V off, where 0.25 was allowed and predicting no change gives 0.44. That supports a large change's direction, and not its size. The other quantities are unchecked. Measured with Al alone, in other stacks: +40 mV for each 10¹⁴/cm² (Suarez-Segovia et al., IEEE Electron Device Letters), and +0.12 V for 0.56 nm of its oxide (Zheng et al., IEEE Transactions on Electron Devices, 2022). No measured shift was compared for Sn.", "limits": "There is no silicon channel, gate metal or fixed charge, and the layer was put at the interface by hand. The potentials have no explicit long-range electrostatics. PET-MAD's energies favour large dipoles more than r²SCAN's do, so it probably exaggerates differences between layers. The slab's free faces can set its gap. The melt's height is fixed by an assumed volume for each oxide, which the added thickness mostly repeats.", "note": "This is one small glass. Its step scatters from glass to glass by 0.6 to 1.2 V, depending on the layer, so only the mean of many is a prediction. A state's shares are as the DFT code divides it among the atoms, and another division would give other shares.", "zero_of_the_shifts": "The blank only adds HfO₂ to HfO₂, which should shift nothing, yet its vacuum step lies 0.26 ± 0.05 V from that of the stack with no layer, for an unknown cause. So the zero of these shifts is unsure by about that much, and those from the blank were mostly more negative than the measured ones. This layer's mean shift is negative from the blank and positive from the stack with no layer, so the calculation doesn't show which way it moves a threshold.", "threshold_shift_of_all_cells_V": {"mean": -0.05, "standard_error": 0.076, "cells": 117, "mean_from_the_stack_with_no_layer": 0.253}, "r2SCAN": {"vacuum_step_hafnia_less_silica_eV": -1.026, "slab_gap_eV": 3.479, "highest_filled_state_shares": {"Si": 0.02, "O": 0.95, "Hf": 0.01, "Al": 0.01, "Sn": 0.0}, "lowest_empty_state_shares": {"Si": 0.0, "O": 0.53, "Hf": 0.18, "Al": 0.0, "Sn": 0.28}, "threshold_shift_V": -0.37, "largest_force_left_eV_per_angstrom": 0.086, "dopants": {"Al": {"effective_coordination_number": 4.2, "oxygen_bond_angstrom": 1.789, "share_of_its_oxygens_on_Si": 0.57, "share_of_its_oxygens_on_Hf": 0.48}, "Sn": {"effective_coordination_number": 5.79, "oxygen_bond_angstrom": 2.068, "share_of_its_oxygens_on_Si": 0.0, "share_of_its_oxygens_on_Hf": 0.92}}, "Si_O_Si_bridges": 41, "oxygens_on_one_Si": 13, "O_O_bonds": 0}, "structure_from_the_learned_potentials": {"cell_angstrom": [10.5, 10.5, 29.0], "elements": "Si O O Si O O O O O O O O O O Si O O O O Si O Si O Si O O O Si O O Si O Si Si O O O O O Si O O Si Si Si Si Si O O O O O O Si Si O O O Si Si Si Si O O O O O O Si Si O O O O Hf O O Hf Hf O O Hf O O O O O Hf Hf O O Hf Hf O O Hf O O O O O Hf O O O Hf Hf Hf O O Hf O O O Hf O O O O O O O O Hf O Hf Hf Hf Hf O O O O O O O O Hf Hf Hf Hf O O O O O Al O O Al O Al Al O O O Sn O O Sn Al Al O O O", "tags": "100111110011010010000000101011011001100100010100000110010011110011111001221221222221111112221121211121212221121212221122112211212111221212221111111111111111111111111", "positions_angstrom": [[5.795, 4.38, 9.682], [6.033, 1.217, 6.51], [3.886, 8.082, 8.826], [7.555, 3.177, 15.314], [10.483, 4.27, 12.653], [1.168, 9.292, 12.176], [3.334, 7.691, 11.66], [6.582, 3.082, 9.005], [4.447, 2.524, 8.237], [1.002, 2.716, 5.474], [2.472, 3.795, 12.148], [10.331, 0.296, 10.118], [8.086, 0.843, 8.196], [1.423, 7.939, 9.916], [3.244, 1.565, 8.767], [6.092, 9.52, 8.043], [2.724, 8.13, 15.057], [9.304, 9.105, 8.245], [6.905, 5.936, 6.239], [1.547, 9.244, 6.077], [5.449, 5.414, 8.489], [9.769, 4.477, 8.706], [0.288, 3.91, 7.606], [2.596, 6.413, 6.2], [6.466, 0.243, 12.598], [10.462, 9.365, 5.798], [8.062, 9.628, 10.604], [6.982, 0.121, 7.213], [6.438, 5.643, 13.273], [4.385, 4.164, 10.399], [2.14, 1.703, 6.088], [7.816, 1.606, 10.808], [7.058, 6.031, 11.867], [4.805, 9.402, 9.014], [7.857, 9.764, 6.144], [9.165, 3.056, 9.159], [8.707, 6.203, 11.919], [8.753, 5.523, 8.016], [1.642, 5.239, 5.602], [3.614, 3.057, 11.291], [5.622, 3.816, 6.338], [9.032, 7.354, 6.181], [8.516, 5.862, 6.452], [7.784, 0.284, 11.777], [4.952, 2.414, 6.686], [1.198, 3.197, 12.967], [9.152, 8.893, 6.61], [4.192, 6.049, 6.181], [2.104, 0.169, 5.536], [2.278, 7.878, 5.495], [9.487, 4.816, 5.591], [2.871, 2.01, 10.25], [0.846, 1.735, 12.426], [5.515, 5.344, 6.853], [2.284, 7.912, 8.578], [5.066, 9.422, 10.623], [2.138, 6.531, 7.755], [2.01, 1.713, 7.724], [9.106, 10.077, 9.461], [1.729, 7.915, 11.528], [10.196, 5.56, 11.674], [7.859, 2.22, 9.348], [3.814, 0.082, 8.604], [1.738, 9.137, 7.681], [10.338, 5.144, 10.074], [9.127, 0.328, 12.787], [6.912, 4.883, 10.713], [4.676, 2.3, 12.162], [4.894, 8.236, 11.8], [0.465, 4.179, 6.016], [3.65, 2.209, 5.739], [6.134, 7.265, 11.317], [7.348, 10.031, 23.46], [2.1, 3.02, 23.477], [7.815, 8.215, 19.474], [2.1, 10.024, 23.465], [4.543, 6.517, 23.526], [1.252, 9.061, 15.869], [5.972, 3.02, 21.986], [9.787, 3.024, 23.523], [7.347, 3.027, 23.453], [0.727, 10.025, 21.994], [9.789, 6.527, 23.517], [9.027, 7.964, 17.65], [2.235, 0.126, 16.141], [0.96, 10.081, 19.851], [1.243, 6.555, 19.806], [4.97, 3.282, 17.946], [7.543, 4.868, 19.378], [2.1, 6.527, 23.476], [4.543, 3.014, 23.521], [0.729, 3.026, 22.002], [2.214, 4.591, 19.376], [6.49, 3.01, 19.683], [10.112, 4.774, 21.708], [5.02, 9.828, 18.194], [2.136, 8.272, 21.514], [0.992, 4.876, 17.749], [4.593, 1.233, 17.421], [6.538, 2.578, 16.467], [7.384, 8.274, 21.509], [7.816, 8.998, 16.285], [10.11, 8.276, 21.702], [5.21, 6.711, 15.768], [2.139, 4.777, 21.521], [8.642, 8.275, 23.091], [3.392, 1.267, 23.099], [7.697, 1.009, 19.368], [3.923, 5.225, 18.626], [7.386, 4.782, 21.504], [2.018, 1.364, 19.324], [4.543, 10.017, 23.524], [8.906, 6.514, 19.799], [9.789, 10.025, 23.517], [8.639, 1.275, 23.088], [7.383, 1.275, 21.502], [0.915, 3.046, 19.918], [6.29, 6.511, 19.831], [10.111, 1.278, 21.704], [4.856, 1.268, 21.702], [1.151, 8.054, 17.643], [6.31, 4.91, 17.791], [4.861, 4.771, 21.711], [3.392, 8.267, 23.099], [9.106, 2.407, 15.577], [2.165, 8.531, 19.377], [8.639, 4.774, 23.091], [2.936, 1.992, 15.714], [5.973, 10.02, 21.991], [6.944, 0.222, 17.643], [7.712, 4.745, 15.453], [3.75, 3.588, 16.48], [2.136, 1.279, 21.514], [4.859, 8.268, 21.708], [9.047, 4.775, 17.984], [7.349, 6.526, 23.47], [7.388, 0.201, 15.169], [0.73, 6.525, 21.999], [5.978, 6.521, 21.996], [3.395, 4.768, 23.104], [10.164, 3.141, 17.336], [3.336, 10.27, 19.266], [3.915, 8.039, 18.378], [9.1, 2.159, 18.589], [6.122, 9.967, 19.905], [1.628, 2.944, 14.533], [8.955, 0.726, 14.63], [8.759, 9.929, 19.693], [1.384, 2.097, 17.482], [5.707, 1.643, 13.333], [3.443, 2.846, 19.342], [6.758, 6.105, 14.894], [5.913, 0.855, 16.072], [9.831, 9.866, 15.434], [5.039, 8.533, 13.367], [6.52, 8.17, 17.868], [5.175, 6.574, 17.829], [5.261, 9.501, 16.093], [7.662, 7.588, 15.069], [10.271, 6.476, 18.243], [0.291, 0.25, 11.845], [4.481, 8.269, 14.989], [4.694, 1.378, 14.772], [7.128, 2.554, 13.894], [0.829, 6.665, 12.056]]}, "structure_after_r2SCAN": {"cell_angstrom": [10.5, 10.5, 29.0], "elements": "Si O O Si O O O O O O O O O O Si O O O O Si O Si O Si O O O Si O O Si O Si Si O O O O O Si O O Si Si Si Si Si O O O O O O Si Si O O O Si Si Si Si O O O O O O Si Si O O O O Hf O O Hf Hf O O Hf O O O O O Hf Hf O O Hf Hf O O Hf O O O O O Hf O O O Hf Hf Hf O O Hf O O O Hf O O O O O O O O Hf O Hf Hf Hf Hf O O O O O O O O Hf Hf Hf Hf O O O O O Al O O Al O Al Al O O O Sn O O Sn Al Al O O O", "tags": "100111110011010010000000101011011001100100010100000110010011110011111001221221222221111112221121211121212221121212221122112211212111221212221111111111111111111111111", "positions_angstrom": [[5.793, 4.358, 9.659], [6.033, 1.217, 6.51], [3.886, 8.082, 8.826], [7.7, 3.109, 15.095], [10.514, 4.256, 12.65], [1.243, 9.296, 12.153], [3.365, 7.645, 11.625], [6.572, 3.061, 8.969], [4.447, 2.524, 8.237], [1.002, 2.716, 5.474], [2.513, 3.754, 12.198], [10.366, 0.32, 10.07], [8.086, 0.843, 8.196], [1.424, 7.929, 9.914], [3.244, 1.565, 8.767], [6.092, 9.52, 8.043], [2.872, 8.015, 14.913], [9.304, 9.105, 8.245], [6.905, 5.936, 6.239], [1.547, 9.244, 6.077], [5.449, 5.414, 8.489], [9.769, 4.477, 8.706], [0.288, 3.91, 7.606], [2.596, 6.413, 6.2], [6.499, 0.172, 12.512], [10.462, 9.365, 5.798], [8.098, 9.609, 10.542], [6.982, 0.121, 7.213], [6.423, 5.579, 13.166], [4.387, 4.164, 10.398], [2.14, 1.703, 6.088], [7.828, 1.586, 10.777], [7.083, 5.989, 11.788], [4.805, 9.402, 9.014], [7.857, 9.764, 6.144], [9.159, 3.059, 9.149], [8.725, 6.169, 11.89], [8.753, 5.523, 8.016], [1.642, 5.239, 5.602], [3.617, 3.041, 11.271], [5.622, 3.816, 6.338], [9.032, 7.354, 6.181], [8.516, 5.862, 6.452], [7.824, 0.242, 11.717], [4.952, 2.414, 6.686], [1.214, 3.181, 12.998], [9.152, 8.893, 6.61], [4.192, 6.049, 6.181], [2.104, 0.169, 5.536], [2.278, 7.878, 5.495], [9.487, 4.816, 5.591], [2.835, 2.019, 10.238], [0.881, 1.701, 12.481], [5.515, 5.344, 6.853], [2.284, 7.912, 8.578], [5.087, 9.401, 10.607], [2.138, 6.531, 7.755], [2.01, 1.713, 7.724], [9.125, 10.118, 9.418], [1.764, 7.893, 11.516], [10.22, 5.544, 11.663], [7.855, 2.229, 9.335], [3.814, 0.082, 8.604], [1.738, 9.137, 7.681], [10.366, 5.126, 10.07], [9.193, 0.276, 12.673], [6.955, 4.826, 10.654], [4.7, 2.235, 12.065], [4.935, 8.174, 11.729], [0.465, 4.179, 6.016], [3.65, 2.209, 5.739], [6.154, 7.202, 11.196], [7.624, 9.912, 23.245], [2.376, 2.901, 23.262], [8.072, 8.118, 19.261], [2.377, 9.905, 23.25], [4.82, 6.398, 23.311], [1.412, 8.971, 15.693], [6.249, 2.901, 21.771], [10.064, 2.905, 23.308], [7.624, 2.908, 23.238], [1.004, 9.906, 21.779], [10.066, 6.408, 23.302], [9.254, 7.814, 17.4], [2.387, 0.034, 15.972], [1.206, 9.972, 19.646], [1.481, 6.432, 19.593], [5.201, 3.178, 17.764], [7.803, 4.744, 19.158], [2.376, 6.408, 23.261], [4.82, 2.896, 23.306], [1.006, 2.907, 21.788], [2.446, 4.462, 19.158], [6.78, 2.889, 19.461], [10.389, 4.656, 21.493], [5.25, 9.733, 18.031], [2.413, 8.153, 21.299], [1.237, 4.783, 17.513], [4.789, 1.144, 17.263], [6.717, 2.492, 16.264], [7.661, 8.155, 21.294], [8.021, 8.908, 16.08], [10.387, 8.157, 21.487], [5.377, 6.625, 15.653], [2.416, 4.658, 21.306], [8.919, 8.156, 22.876], [3.668, 1.148, 22.884], [7.977, 0.909, 19.126], [4.185, 5.112, 18.488], [7.662, 4.663, 21.29], [2.263, 1.245, 19.131], [4.819, 9.898, 23.309], [9.159, 6.401, 19.578], [10.066, 9.906, 23.302], [8.916, 1.156, 22.873], [7.659, 1.156, 21.287], [1.153, 2.931, 19.714], [6.548, 6.399, 19.619], [10.388, 1.159, 21.489], [5.133, 1.149, 21.487], [1.374, 7.968, 17.465], [6.555, 4.814, 17.591], [5.138, 4.652, 21.496], [3.668, 8.148, 22.884], [9.248, 2.328, 15.309], [2.402, 8.422, 19.182], [8.916, 4.656, 22.876], [3.074, 1.94, 15.601], [6.25, 9.902, 21.776], [7.147, 0.141, 17.438], [7.893, 4.675, 15.24], [3.953, 3.513, 16.324], [2.412, 1.16, 21.299], [5.136, 8.15, 21.493], [9.299, 4.625, 17.766], [7.626, 6.407, 23.255], [7.541, 0.116, 14.986], [1.007, 6.406, 21.784], [6.255, 6.402, 21.781], [3.671, 4.649, 22.889], [10.417, 3.053, 17.022], [3.571, 10.159, 19.082], [4.164, 7.928, 18.238], [9.385, 1.988, 18.243], [6.41, 9.844, 19.702], [1.61, 2.951, 14.583], [9.109, 0.647, 14.484], [9.03, 9.816, 19.416], [1.656, 2.042, 17.302], [5.777, 1.6, 13.199], [3.681, 2.738, 19.161], [6.89, 6.028, 14.753], [6.076, 0.759, 15.894], [9.983, 9.792, 15.273], [5.157, 8.451, 13.277], [6.752, 8.082, 17.673], [5.417, 6.471, 17.698], [5.412, 9.42, 15.945], [7.803, 7.508, 14.863], [10.514, 6.356, 18.028], [0.353, 0.245, 11.785], [4.626, 8.166, 14.891], [4.814, 1.301, 14.647], [7.191, 2.538, 13.685], [0.843, 6.66, 12.054]]}, "run_times": ["melt and quench of 2 cells with the learned potential PET-MAD, 64 runs (165 atoms): 2,051 to 6,573 s each on 4 vCPUs (AMD EPYC, Intel Xeon).", "r²SCAN relaxation, 127 runs (165 atoms): 98 to 1,062 s each on 16 vCPUs (AMD EPYC, Intel Xeon).", "HSE06 single point, 3 runs (165 atoms): 389 to 684 s each on 16 vCPUs (AMD EPYC)."]}